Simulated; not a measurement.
{"formula": "Sr2Au3As", "space_group": "Fmmm", "property": "relaxed structure and formation energy", "method": {"name": "r²SCAN", "program": "dft", "known_error": "On alloys and other crystals with few anions or none in our tests, it missed measured formation enthalpies by 0.05 eV per atom and volumes by 1.5% on average. Its competing phases and elements may have used any of our builds. Put on one zero, their energies agreed within 0.13 meV per atom in nine of ten, but about one magnetic run in fifty ended in another state."}, "notes": ["A learned potential took the relaxation's first steps, and DFT finished it. No distortion of lower symmetry was looked for, except any that an order of spins or orbitals brings, so the crystal may be unstable against one.", "The values with spin–orbit coupling rest on a further run, with no atom moved. All the others leave it out.", "The hull is built from a list of measured and predicted phases of these elements, in the same method. Most of those were relaxed by a learned potential and then loosely by DFT, which in a few left the potential's cell as it was.", "In our tests the cohesive energies of 22 transition metals missed by 0.4 eV per atom on average, and a compound carries its elements' errors in proportion.", "The states at the Fermi level are averaged over about 0.1 eV.", "A label such as Sr1 counts that element's sites, in the structure's order.", "The formation energy is relative to fcc Sr (ferromagnetic in r²SCAN, unlike the real metal; the moments lower that metal by about 8 meV per Sr atom), fcc Au and black As (not its usual form).", "Our list of phases has no other structure of this formula, so none was compared."], "structure": {"cell": {"a": 8.099, "b": 9.249, "c": 16.134}, "sites": [["Sr", "8f", 0.25, 0.25, 0.25], ["Sr", "8g", 0.2383, 0, 0], ["Au", "8i", 0, 0, 0.1707], ["Au", "16m", 0, 0.242, 0.4148], ["As", "8i", 0, 0, 0.3345]], "relaxed_in": "r²SCAN", "before_relaxation": {"source": "a calculated one from the Alexandria database", "space_group": "Fmmm", "cell": {"a": 8.163, "b": 9.378, "c": 16.241}, "sites": [["Sr", "8f", 0.25, 0.25, 0.25], ["Sr", "8g", 0.2383, 0, 0], ["Au", "8i", 0, 0, 0.1715], ["Au", "16m", 0, 0.2425, 0.4143], ["As", "8i", 0, 0, 0.3351]]}}, "values": {"formation_energy_eV_per_atom": -0.891, "energy_above_hull_meV_per_atom": 36, "cohesive_energy_eV_per_atom": 3.68, "band_gap_eV": 0.0, "states_at_fermi_level_per_eV_per_atom": 0.31, "unenhanced_sommerfeld_coefficient_mJ_per_K2_per_mol_of_atoms": 0.74, "density_g_per_cm3": 9.25, "volume_Å3_per_atom": 25.18, "magnetic_order": "none", "formation_energy_with_spin_orbit_eV_per_atom": -0.89, "band_gap_with_spin_orbit_eV": 0.0, "states_at_fermi_level_with_spin_orbit_per_eV_per_atom": 0.33, "dimensions_of_bonding": 3, "is_polar": false, "nearest_neighbours_Å": {"Au–As": 2.59, "Sr–Au": 3.33}, "neighbours": {"Sr1": "8 Au (4 at 3.33 and 4 at 3.34 Å) and 4 As at 3.36 Å", "Sr2": "10 Au (6 at 3.36 and 4 at 3.37 Å), 2 As at 3.41 Å and 1 Sr at 3.86 Å", "Au1": "1 As at 2.64 Å, 2 Au at 2.76 Å and 6 Sr (4 at 3.33 and 2 at 3.36 Å)", "Au2": "1 As at 2.59 Å, 2 Au at 2.75 and 2.76 Å and 6 Sr (2 at 3.34, 2 at 3.36 and 2 at 3.37 Å)", "As": "3 Au (2 at 2.59 and 1 at 2.64 Å) and 6 Sr (4 at 3.36 and 2 at 3.41 Å)"}, "lowest_mixture_of_other_formulas": [{"formula": "SrAu2", "space_group": "Imma", "share_of_atoms": 0.5, "formation_energy_eV_per_atom": -0.793, "structure_is_from": "the Materials Project"}, {"formula": "SrAuAs", "space_group": "P6_3/mmc", "share_of_atoms": 0.5, "formation_energy_eV_per_atom": -1.062, "structure_is_from": "the Materials Project"}], "energy_above_that_mixture_meV_per_atom": 36}, "notes_on_the_results": {"notes": ["Through its 4 As, Sr1 shares edges with 4 Sr, and corners with 12 Sr (Sr–As–Sr 87 to 134°). Through its 2 As, Sr2 shares an edge with 1 Sr, and corners with 8 Sr (Sr–As–Sr 87 to 134°). That count leaves out Au.", "The relaxed crystal is itself among the listed phases, one from Alexandria.", "No lower state came from starting with parallel spins."]}, "run_times": {"relaxation_and_ground_state": ["The learned potential PET-MAD, first guess at the structure, which DFT may not use (12 atoms): 10 s on 4 vCPUs (Intel Xeon).", "r²SCAN single point, 4 runs (12 atoms): from 16 s (32 k-points, spin-polarised) to 41 s (128 k-points, spin-polarised, light settings) on 4 vCPUs (Intel Xeon), summing to 1.9 min.", "r²SCAN single point (12 atoms, 288 k-points): 24 s on 16 vCPUs (Intel Xeon).", "r²SCAN relaxation (12 atoms, 128 k-points, 6 steps): 16 s on 16 vCPUs (Intel Xeon).", "r²SCAN single point with band energies (12 atoms, 189 k-points, bands at 137 k-points): 32 s on 16 vCPUs (Intel Xeon).", "r²SCAN single point with density of states (12 atoms, 75 k-points, 600-point k-mesh for the density of states): 18 s on 16 vCPUs (Intel Xeon).", "r²SCAN+SOC single point with density of states (12 atoms, 75 k-points, 600-point k-mesh for the density of states): 50 s on 16 vCPUs (Intel Xeon).", "Together these used 46 vCPU-minutes."]}}